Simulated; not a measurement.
{"formula": "Ag2Zn3F8", "space_group": "C2/m", "property": "point defect", "of": {"defect": "Li on Zn's site", "site": ["Zn", "2a", 0, 0, 0]}, "method": {"name": "r²SCAN supercell at one k-point, searched from several starting structures in PBEsol, corrected for its size, and set against HSE06's band edges", "program": "VASP 6.6.1, with our DFT code for the band edges and the permittivity, and pydefect 0.10.1 for the correction", "known_error": "Twenty-four acceptors' levels were 0.26 eV from measured ones on average, and mostly too deep, and localised holes were up to 0.8 eV too deep; formation energies were 0.5 eV off for Schottky and Frenkel pairs, nearly all in halides, and a like calculation of neutral oxygen vacancies was 0.8 eV off."}, "notes": ["Charges from +1 to −1 were calculated, in a supercell of 78 atoms whose images lie 10.6 Å apart. There, at one mean-value k-point, away from Γ, VASP relaxed twelve defect structures with PBEsol, and then, with r²SCAN, the best at each charge that the defect held. A relaxation stops, often at its first step in the second functional, once it is predicted to gain under 4 meV more in the first or 8 meV in the second, and that gain is counted. One that runs out of steps may have up to 50 meV left. The size correction (after Kumagai and Oba) uses a static permittivity of 6.9 to 8.3 by axis. Of two sites it is on the one that is lowest at a charge of −1, by 0.15 eV in PBEsol. Its other charges were started only there, and on another site its levels may differ.", "The remaining notes are on the crystal's structure and ground state.", "r²SCAN puts Cu's and Ag's filled d levels too high, so such a compound's gap is typically 1 to 2 eV too narrow, and can close."], "caution": "Some of these results are doubtful; see the notes after them.", "values": {"host_band_gap_eV": 3.6, "stable_charges": [0, -1], "further_charges_may_be_stable": true, "transition_levels": [{"charges": "0/-1", "above_valence_band_eV": 2.1, "below_conduction_band_eV": 1.5, "kind": "hole localised at the defect"}], "formation_energy_with_fermi_level_at_valence_band_top_eV": {"0": -0.72, "-1": 1.38}, "formation_energy_with_fermi_level_in_mid_gap_eV": -0.72, "growth_for_these_energies": {"favours_the_defect": "most", "chemical_potentials_from_elements_at_0_K_eV": {"Li": -4.72, "Zn": -4.54}, "in_equilibrium_with": ["the phases into which the crystal would decompose, in its place", "solid AgZnF₃ (structure by analogy)", "solid AgF₂ from the Materials Project", "solid LiF from the Materials Project"]}, "unpaired_electrons": {"0": 1, "-1": 0}, "capture_of_a_carrier": {"charge_before": 0, "captures": "electron", "zero_phonon_line_eV": 1.5, "relaxation_energy_eV": 1.26, "mean_phonon_energy_meV": 44, "huang_rhys_factor": 28.4, "classical_barrier_to_nonradiative_capture_eV": 0.01, "emission_peak_if_radiative_eV": null, "emission_width_at_300_K_eV": null}}, "structure": {"cell": {"a": 10.942, "b": 6.244, "c": 5.277, "beta": 92.03}, "sites": [["Ag", "4i", 0.2786, 0, 0.9839], ["Zn", "2a", 0, 0, 0], ["Zn", "4h", 0, 0.2585, 0.5], ["F", "4i", 0.0974, 0, 0.6749], ["F", "4i", 0.3969, 0, 0.3633], ["F", "8j", 0.0988, 0.223, 0.1886]], "relaxed_in": "r²SCAN", "starting_structure": "a calculated one from the Alexandria database"}, "ground_state": {"method": "r²SCAN", "program": "our DFT code", "energy_above_hull_meV_per_atom": 57, "magnetic_order": "none"}, "notes_on_the_results": {"notes": ["Its formation energy is below zero at every Fermi level, so either the crystal takes up this defect in bulk, or a competing phase that would limit it isn't listed.", "Aligned by the mean electrostatic potential, HSE06's valence-band top lies 1.08 eV below r²SCAN's, and its conduction-band bottom 0.55 eV above r²SCAN's, whose gap is 1.97 eV with the supercell's settings. Unless it is said below, a deep level stays put while those edges move, so its depth changes by that edge's shift.", "At the level (0/−1) the hole is localised on a single Ag (one with 6 F neighbours). Its energy is taken from the orbital that it empties, in the distorted cell with that orbital filled, since r²SCAN would spread it out, and moves with the valence-band top from r²SCAN to HSE06. It isn't known whether the defect can turn positive, since no starting structure put a second hole into the first one's distortion.", "At a charge of −1, it has 6 F at 1.98 to 2.05 Å, where Zn had 6 F at 2.01 to 2.05 Å. At a charge of 0 the defect has the localised hole. 81% of its orbital is on one Ag. The Ag's 6 bonds to F, of 2.39 to 2.53 Å, shorten by between 0.01 and 0.35 Å.", "These energies put the crystal 57 meV per atom above its competing phases of other formulas, so it is taken as level with them, which narrows the chemical potentials' range or fixes them.", "At a charge of 0 the defect can capture an electron from the conduction-band bottom, which frees 1.50 eV. The atoms then move, by 5.6 amu^½ Å in mass-weighted distance, and give 1.26 eV to phonons, so the emission peaks at 0.24 eV. Of that relaxation, 0.41 eV is the correction for the cell's size, mostly for the ions' polarisation beyond it. The motion and its forces are only those within the cell. By the forces that set off that motion, the phonons' mean energy is 44 meV, and so the Huang–Rhys factor is 28. That makes the band 0.56 eV wide at half its height in the cold, and 0.67 eV at 300 K. The two states' parabolas cross 0.01 eV up, which is the classical barrier to capture without light. Any error in HSE06's gap passes into these energies. Stiff modes rule the phonons' mean energy, so the Huang–Rhys factor is a lower bound. By these energies so much of what the capture frees goes to phonons that it would hardly give light, so its peak and width are only for information. In our tests in GaN, this method's emission peaks were 0.15 to 0.9 eV too low.", "These further numbers aren't settled. A state at a charge of +1 isn't counted, since this method can't put a further, loosely held hole on the same footing as the trapped first one. If it is counted, then by r²SCAN's own states, at +1, 0 and −1, without the trapped one, (+1/0) lies 0.72 eV above the valence-band top.", "By this method a hole also traps itself in the perfect crystal, by 1.35 eV, so no more than the rest of its depth binds it to the defect.", "F₂ is taken as no richer than at 1000 K and 1 bar, and all else is at 0 K. With the Fermi level less than 2.22 eV below the conduction-band bottom its energy is below zero, so it would form until it had pushed the Fermi level back. No growth is in equilibrium with so unstable a crystal. Its own atoms' chemical potentials are on average 0.06 eV higher than those that are used, and one element's may be many times that, which would shift the formation energies, but not the levels.", "Only the nearest neighbours are listed, so longer bonds may be left out. HSE06 often makes so wide a gap too narrow, by a few tenths of an eV or, in the widest, by over 2 eV, so levels may lie further from one edge or both than is given, and one just inside the true gap may be missed. The edges' error also passes into the formation energies of charged states, and of those with a shallow or localised carrier."]}, "run_times": {"this_property": ["Our DFT code, r²SCAN single point (13 atoms, 50 k-points): 7 s on 4 vCPUs (Intel Xeon).", "Our DFT code, HSE06 single point (13 atoms, 50 k-points): 31 s on 16 vCPUs (AMD EPYC).", "Our DFT code, r²SCAN single point with band energies (13 atoms, 135 k-points, bands at 4 k-points): 11 s on 4 vCPUs (Intel Xeon).", "Our DFT code, r²SCAN DFPT Γ-point phonons, permittivity and Born charges with their ground state (13 atoms, 90 k-points, further k-points of its own for the field's response): 63 s on 16 vCPUs (Intel Xeon).", "pydefect, finite-size charge corrections, 19 runs: 2 to 3 s each on 4 vCPUs, summing to 46 s.", "Its runs, timed or not, include those on the perfect crystal, and any on an element, but not those behind its hull of competing phases."]}}